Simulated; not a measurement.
{"formula": "Y2TeSe2", "space_group": "Immm", "property": "point defect", "of": {"defect": "Se vacancy"}, "method": {"name": "r²SCAN+rVV10 supercell at one k-point, searched from several starting structures in PBEsol, corrected for its size, and set against HSE06's band edges", "program": "VASP 6.6.1, with our DFT code for the band edges and the permittivity, and pydefect 0.10.1 for the correction", "known_error": "Seven anion vacancies' levels were 0.6 eV from measured ones on average; formation energies were 0.5 eV off for Schottky and Frenkel pairs, nearly all in halides, and a like calculation of neutral oxygen vacancies was 0.8 eV off."}, "notes": ["Charges from +2 to 0 were calculated, in a supercell of 50 atoms whose images lie 12.0 Å apart. There, at one mean-value k-point, away from Γ, VASP relaxed six defect structures with PBEsol, and then, with r²SCAN+rVV10, the best at each charge that the defect held. A relaxation stops, often at its first step in the second functional, once it is predicted to gain under 4 meV more in the first or 8 meV in the second, and that gain is counted. One that runs out of steps may have up to 50 meV left. The size correction (after Kumagai and Oba) uses a static permittivity of 11.9 to 16.4 by axis.", "The remaining notes are on the crystal's structure and ground state.", "The gap in r²SCAN+rVV10 is typically 20 to 30% too narrow, by our tests.", "With spin–orbit coupling a gap in r²SCAN+rVV10 is usually too narrow, so it needn't be nearer the real one than the gap without."], "caution": "Some of these results are doubtful; see the notes after them.", "structure": {"cell": {"a": 4.225, "b": 5.631, "c": 13.301}, "sites": [["Y", "4i", 0, 0, 0.1658], ["Te", "2b", 0, 0.5, 0.5], ["Se", "4j", 0.5, 0, 0.3096]], "relaxed_in": "r²SCAN+rVV10", "starting_structure": "a calculated one, made by putting other elements into a structure from the Materials Project or the Crystallography Open Database and relaxing it with the learned potential PET-OMat"}, "values": {"host_band_gap_eV": 2.14, "stable_charges": [2, 1, 0], "further_charges_may_be_stable": true, "transition_levels": [{"charges": "+2/+1", "above_valence_band_eV": 1.25, "below_conduction_band_eV": 0.89}, {"charges": "+1/0", "above_valence_band_eV": 1.82, "below_conduction_band_eV": 0.31}], "formation_energy_with_fermi_level_at_valence_band_top_eV": {"+2": -0.71, "+1": 0.53, "0": 2.36}, "formation_energy_with_fermi_level_in_mid_gap_eV": 1.42, "growth_for_these_energies": {"favours_the_defect": "most", "chemical_potentials_from_elements_at_0_K_eV": {"Se": -2.32}, "in_equilibrium_with": ["the phases into which the crystal would decompose, in its place", "solid Y₂Se₃ from the Materials Project", "solid Y₃Se₄ (structure by analogy)"]}, "opposite_growth": {"chemical_potentials_from_elements_at_0_K_eV": {"Se": -0.92}, "in_equilibrium_with": ["the phases into which the crystal would decompose, in its place", "solid Y₂Se₃ from the Materials Project", "solid Y₂Te₃ from the Materials Project", "solid YTe₃ from the Materials Project"], "adds_to_formation_energy_eV": 1.4}, "unpaired_electrons": {"+2": 0, "+1": 1, "0": 0}, "capture_of_a_carrier": {"charge_before": 1, "captures": "hole", "zero_phonon_line_eV": 1.25, "relaxation_energy_eV": 0.67, "mean_phonon_energy_meV": 17, "huang_rhys_factor": 38.2, "classical_barrier_to_nonradiative_capture_eV": 0.13, "emission_peak_if_radiative_eV": 0.58, "emission_width_at_300_K_eV": 0.45}}, "ground_state": {"method": "r²SCAN+rVV10", "program": "our DFT code", "energy_above_hull_meV_per_atom": 14, "magnetic_order": "none"}, "notes_on_the_results": {"notes": ["Aligned by the mean electrostatic potential, HSE06's valence-band top lies 0.25 eV below r²SCAN+rVV10's, and its conduction-band bottom 0.15 eV above r²SCAN+rVV10's, whose gap is 1.74 eV with the supercell's settings. These values leave out spin–orbit coupling, which narrows the ground state's gap by 0.15 eV. Unless it is said below, a deep level stays put while those edges move, so its depth changes by that edge's shift.", "At a charge of +2, its 4 nearest Y (at first 2.84 Å away) move about 0.3 Å outwards. At a charge of +1, with one unpaired electron and 78% of the atoms' spin on four Y, its 4 nearest Y (at first 2.84 Å away) move about 0.1 Å outwards. At a charge of 0, its 4 nearest Y (at first 2.84 Å away) move about 0.05 Å inwards.", "These energies put the crystal 14 meV per atom above its competing phases of other formulas, which is within the functional's error, so it is taken as level with them, which narrows the chemical potentials' range or fixes them.", "At a charge of +1 the defect can capture a hole from the valence-band top, which frees 1.25 eV. The atoms then move, by 5.1 amu^½ Å in mass-weighted distance, and give 0.67 eV to phonons, so the emission peaks at 0.58 eV. Of that relaxation, 0.15 eV is the correction for the cell's size, mostly for the ions' polarisation beyond it. The motion and its forces are only those within the cell. By the forces that set off that motion, the phonons' mean energy is 17 meV, and so the Huang–Rhys factor is 38. That makes the band 0.25 eV wide at half its height in the cold, and 0.45 eV at 300 K. The two states' parabolas cross 0.13 eV up, which is the classical barrier to capture without light. Any error in HSE06's gap passes into these energies. Stiff modes rule the phonons' mean energy, so the Huang–Rhys factor is a lower bound. In our tests in GaN, this method's emission peaks were 0.15 to 0.9 eV too low.", "No run was made at a negative charge, since the search stops where PBEsol shows no level of the defect's own for more electrons, so such a state isn't ruled out.", "With the Fermi level less than 0.36 eV above the valence-band top its energy is below zero, so it would form until it had pushed the Fermi level back."]}, "run_times": {"this_property": ["Our DFT code, r²SCAN single point, 2 runs (5 atoms): 6 s (64 k-points) and 6 s (240 k-points) on 4 vCPUs.", "Our DFT code, r²SCAN single point with band energies, 2 runs (5 atoms, 64 k-points): 5 s (bands at 9 k-points) and 10 s (bands at 78 k-points) on 4 vCPUs.", "Our DFT code, HSE06 single point with band energies (5 atoms, 72 k-points, bands at 5 k-points): 83 s on 16 vCPUs (Intel Xeon).", "Our DFT code, r²SCAN single point with band energies (5 atoms, 135 k-points, bands at 4 k-points): 10 s on 4 vCPUs (Intel Xeon).", "Our DFT code, r²SCAN DFPT Γ-point phonons, permittivity and Born charges with their ground state (5 atoms, 96 k-points, further k-points of its own for the field's response): 27 s on 16 vCPUs (Intel Xeon).", "pydefect, finite-size charge corrections, 8 runs: 2 to 3 s each on 4 vCPUs, summing to 18 s.", "Its runs, timed or not, include those on the perfect crystal, and any on an element, but not those behind its hull of competing phases."]}}